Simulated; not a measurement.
{"formula": "YPt3", "space_group": "Pm-3m", "property": "relaxed structure and ground state", "method": {"name": "r²SCAN+D3", "program": "dft", "in_general": "The crystal is relaxed with density functional theory in a plane-wave PAW code, using r²SCAN+D3, with spin. That is r²SCAN, a meta-GGA functional, with the D3(BJ) correction for dispersion forces. DFT starts from a learned potential's guess (PET-MAD or PET-OMat) where that lies near the starting structure, and from the starting structure too where the guess goes far. A few collinear magnetic orders are tried wherever a moment survives, and the relaxation keeps the starting symmetry unless such an order lowers it. All this is at 0 K, for perfectly ordered crystals, without zero-point energy, spin–orbit coupling or a Hubbard U. D3 adds an attraction between pairs of atoms, whose strength goes by their elements and their numbers of neighbours. It is used with Becke–Johnson damping and without its three-body term. D4 has one, but its pair terms differ too, since they depend on charges and have other fitted numbers. In the binding between layers, chains or molecules, that difference outweighed the triples in about half of 38 crystals that we compared. For some elements the pairs' strength can change abruptly with the number of neighbours, which put steps of up to 75 meV per atom in the energies of their measured crystals as we scaled the cells. Such steps turned up with Cr, Mn, Fe, Co, Ni, Ge, Mo, Tc, Ru, Pd, In, Sn, W, Re, Tl and Pb, though seldom with some of them."}, "structure": {"cell": {"a": 4.075}, "sites": [["Y", "1a", 0, 0, 0], ["Pt", "3c", 0, 0.5, 0.5]], "relaxed_in": "r²SCAN+D3", "starting_structure": "a measured one from the Crystallography Open Database", "before_relaxation": {"space_group": "Pm-3m", "cell": {"a": 4.069}, "sites": [["Y", "1a", 0, 0, 0], ["Pt", "3c", 0, 0.5, 0.5]]}}, "values": {"volume_Å3_per_atom": 16.91, "density_g_per_cm3": 16.55, "formation_energy_eV_per_atom": -1.066, "band_gap_eV": 0.0, "magnetic_order": "none"}, "measured": ["Measured at an unlisted temperature: a = 4.069 Å (Erdmann and Keller, Journal of Solid State Chemistry 7, 40, 1973; COD 1537937). The relaxed volume is 0.4% larger."], "notes_on_the_results": {"notes": ["Relaxed YPt₃: space group Pm-3m, 4 atoms in the primitive cell, 16.91 Å³ per atom, 16.55 g/cm³", "Neighbours: Y has 12 Pt at 2.88 Å [cuboctahedron]. Pt has 4 Y at 2.88 Å and 8 Pt at 2.88 Å [cuboctahedron].", "Formation energy: −1.066 eV per atom, from hcp Y (space group P6_3/mmc, ferromagnetic in r²SCAN+D3, unlike the real metal; the moments lower it by about 40 meV per atom) and fcc Pt (space group Fm-3m).", "Magnetism: no moments. No lower state came from starting with parallel spins.", "Band gap (r²SCAN+D3): none, so it is a metal. The density of states at the Fermi level, averaged over about 0.1 eV, is 0.71 per eV per atom."]}, "run_times": {"this_calculation": ["r²SCAN+D3 single point, 4 runs (4 atoms): from 4 s (128 k-points, spin-polarised) to 7 s (500 k-points, spin-polarised, light settings) on 4 vCPUs (AMD EPYC), summing to 21 s.", "r²SCAN+D3 relaxation, 2 runs (4 atoms, 5 steps): 5 s (9×9×9 k-mesh) and 18 s (3,456 k-points) on 4 vCPUs (AMD EPYC).", "r²SCAN+D3 single point with band energies (4 atoms, 686 k-points, bands at 140 k-points): 10 s on 4 vCPUs (AMD EPYC).", "s-dftd3, D3 dispersion energies at several volumes (4 atoms): 2 s on 4 vCPUs (AMD EPYC).", "Together these used 3.7 vCPU-minutes."]}}